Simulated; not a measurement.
{"series": "Ions by the loss of CH2tBu from MMe3(CH2tBu), in the gas", "what_changes": "the central atom, M", "about": "These values are gathered from the members' own records, and the series may have further members that aren't given here. A pair of members is compared in the methods that have both. The methods disagree on it if two put it in opposite orders, each by more than any stated margin, and it's otherwise too close to tell if one is within that margin. Signs are counted likewise. A percentage is null where the mean size is within the margin. Agreement between methods doesn't show that they're right.", "quantities": [{"quantity": "the threshold at 0 K of dissociative attachment, with the electron on what is lost, in eV", "methods_and_checks": ["A threshold is the least energy that an electron has to bring for the parts at rest, with no barrier or resonance calculated, and a negative one means that the step gives out energy. Single points in PySCF, in a triple-zeta basis with diffuse functions (quadruple zeta for CCSD(T)), on ωB97X-D3(BJ) structures, with a shared spin–orbit shift and, unless the value is vertical, zero-point energy. A member may never have been made. Each ion has the lowest form that any start reached. Other isomers weren't searched for, and may lie lower. Thresholds of attachment aren't checked against measurements."], "members": [{"member": "e⁻ + SiMe3(CH2tBu) → SiMe3 + CH2tBu⁻", "ωB97M-V": 3.74, "PBE0-D3(BJ)": 3.62, "r²SCAN-D4": 3.45, "B2GP-PLYP-D3(BJ)": 3.66, "CCSD(T)": 3.64}, {"member": "e⁻ + GeMe3(CH2tBu) → GeMe3 + CH2tBu⁻", "ωB97M-V": 3.2, "PBE0-D3(BJ)": 3.21, "r²SCAN-D4": 3.05, "B2GP-PLYP-D3(BJ)": 3.27}, {"member": "e⁻ + SnMe3(CH2tBu) → SnMe3 + CH2tBu⁻", "ωB97M-V": 2.79, "PBE0-D3(BJ)": 2.8, "r²SCAN-D4": 2.62, "B2GP-PLYP-D3(BJ)": 2.85}], "agreement": {"margin": 0.05, "all methods": {"on_each_member's_sign": {"agree": 3, "disagree": 0}, "on_each_pair's_order": {"agree": 3, "disagree": 0}}, "PBE0-D3(BJ) against ωB97M-V": {"on_each_member's_sign": {"agree": 3, "disagree": 0}, "on_each_pair's_order": {"agree": 3, "disagree": 0}, "mean_difference": -0.0333, "mean_absolute_difference_as_percent_of_the_mean_size": 1.4, "mean_absolute_difference_in_changes_between_members_as_percent_of_their_mean_size": 13.7}, "r²SCAN-D4 against ωB97M-V": {"on_each_member's_sign": {"agree": 3, "disagree": 0}, "on_each_pair's_order": {"agree": 3, "disagree": 0}, "mean_difference": -0.203, "mean_absolute_difference_as_percent_of_the_mean_size": 6.3, "mean_absolute_difference_in_changes_between_members_as_percent_of_their_mean_size": 14.7}, "B2GP-PLYP-D3(BJ) against ωB97M-V": {"on_each_member's_sign": {"agree": 3, "disagree": 0}, "on_each_pair's_order": {"agree": 3, "disagree": 0}, "mean_difference": 0.0167, "mean_absolute_difference_as_percent_of_the_mean_size": 2.2, "mean_absolute_difference_in_changes_between_members_as_percent_of_their_mean_size": 15.8}}}, {"quantity": "the threshold at 0 K of dissociative ionisation, in eV", "methods_and_checks": ["A threshold is the least energy that an electron has to bring for the parts at rest, with no barrier or resonance calculated, and a negative one means that the step gives out energy. Single points in PySCF, in a triple-zeta basis with diffuse functions (quadruple zeta for CCSD(T)), on ωB97X-D3(BJ) structures, with a shared spin–orbit shift and, unless the value is vertical, zero-point energy. A member may never have been made. Each ion has the lowest form that any start reached. Other isomers weren't searched for, and may lie lower. The check that follows covers only the members that are marked as within it. On 16 measured thresholds of dissociative ionisation (of halomethanes, three hydrides and three carbonyls), ωB97M-V is off by a mean of 0.25 eV (2.1%), which passes the limit of 3% that was set beforehand, as do its trends."], "members": [{"member": "e⁻ + SiMe3(CH2tBu) → SiMe3⁺ + CH2tBu + 2 e⁻", "ωB97M-V": 9.91, "PBE0-D3(BJ)": 9.82, "r²SCAN-D4": 9.7, "B2GP-PLYP-D3(BJ)": 9.85, "CCSD(T)": 10.05}, {"member": "e⁻ + GeMe3(CH2tBu) → GeMe3⁺ + CH2tBu + 2 e⁻", "ωB97M-V": 9.56, "PBE0-D3(BJ)": 9.44, "r²SCAN-D4": 9.37, "B2GP-PLYP-D3(BJ)": 9.55}, {"member": "e⁻ + SnMe3(CH2tBu) → SnMe3⁺ + CH2tBu + 2 e⁻", "ωB97M-V": 9.21, "PBE0-D3(BJ)": 9.06, "r²SCAN-D4": 8.97, "B2GP-PLYP-D3(BJ)": 9.17}], "agreement": {"margin": 0.05, "all methods": {"on_each_member's_sign": {"agree": 3, "disagree": 0}, "on_each_pair's_order": {"agree": 3, "disagree": 0}}, "PBE0-D3(BJ) against ωB97M-V": {"on_each_member's_sign": {"agree": 3, "disagree": 0}, "on_each_pair's_order": {"agree": 3, "disagree": 0}, "mean_difference": -0.12, "mean_absolute_difference_as_percent_of_the_mean_size": 1.3, "mean_absolute_difference_in_changes_between_members_as_percent_of_their_mean_size": 8.6}, "r²SCAN-D4 against ωB97M-V": {"on_each_member's_sign": {"agree": 3, "disagree": 0}, "on_each_pair's_order": {"agree": 3, "disagree": 0}, "mean_difference": -0.213, "mean_absolute_difference_as_percent_of_the_mean_size": 2.2, "mean_absolute_difference_in_changes_between_members_as_percent_of_their_mean_size": 7.1}, "B2GP-PLYP-D3(BJ) against ωB97M-V": {"on_each_member's_sign": {"agree": 3, "disagree": 0}, "on_each_pair's_order": {"agree": 3, "disagree": 0}, "mean_difference": -0.0367, "mean_absolute_difference_as_percent_of_the_mean_size": 0.4, "mean_absolute_difference_in_changes_between_members_as_percent_of_their_mean_size": 7.1}}}, {"quantity": "the threshold at 0 K of dissociative attachment, with the electron on what remains, in eV", "methods_and_checks": ["A threshold is the least energy that an electron has to bring for the parts at rest, with no barrier or resonance calculated, and a negative one means that the step gives out energy. Single points in PySCF, in a triple-zeta basis with diffuse functions (quadruple zeta for CCSD(T)), on ωB97X-D3(BJ) structures, with a shared spin–orbit shift and, unless the value is vertical, zero-point energy. A member may never have been made. Each ion has the lowest form that any start reached. Other isomers weren't searched for, and may lie lower. Thresholds of attachment aren't checked against measurements."], "members": [{"member": "e⁻ + SiMe3(CH2tBu) → SiMe3⁻ + CH2tBu", "ωB97M-V": 2.94, "PBE0-D3(BJ)": 2.87, "r²SCAN-D4": 2.72, "B2GP-PLYP-D3(BJ)": 2.92, "CCSD(T)": 2.88}, {"member": "e⁻ + GeMe3(CH2tBu) → GeMe3⁻ + CH2tBu", "ωB97M-V": 2.1, "PBE0-D3(BJ)": 2.08, "r²SCAN-D4": 1.87, "B2GP-PLYP-D3(BJ)": 2.14}, {"member": "e⁻ + SnMe3(CH2tBu) → SnMe3⁻ + CH2tBu", "ωB97M-V": 1.35, "PBE0-D3(BJ)": 1.29, "r²SCAN-D4": 1.06, "B2GP-PLYP-D3(BJ)": 1.31}], "agreement": {"margin": 0.05, "all methods": {"on_each_member's_sign": {"agree": 3, "disagree": 0}, "on_each_pair's_order": {"agree": 3, "disagree": 0}}, "PBE0-D3(BJ) against ωB97M-V": {"on_each_member's_sign": {"agree": 3, "disagree": 0}, "on_each_pair's_order": {"agree": 3, "disagree": 0}, "mean_difference": -0.05, "mean_absolute_difference_as_percent_of_the_mean_size": 2.3, "mean_absolute_difference_in_changes_between_members_as_percent_of_their_mean_size": 3.1}, "r²SCAN-D4 against ωB97M-V": {"on_each_member's_sign": {"agree": 3, "disagree": 0}, "on_each_pair's_order": {"agree": 3, "disagree": 0}, "mean_difference": -0.247, "mean_absolute_difference_as_percent_of_the_mean_size": 11.6, "mean_absolute_difference_in_changes_between_members_as_percent_of_their_mean_size": 4.4}, "B2GP-PLYP-D3(BJ) against ωB97M-V": {"on_each_member's_sign": {"agree": 3, "disagree": 0}, "on_each_pair's_order": {"agree": 3, "disagree": 0}, "mean_difference": -0.00667, "mean_absolute_difference_as_percent_of_the_mean_size": 1.6, "mean_absolute_difference_in_changes_between_members_as_percent_of_their_mean_size": 5.0}}}]}